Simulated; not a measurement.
{"film": "amorphous In–Zn oxide (In:Zn = 1:2)", "defect": "an oxygen vacancy", "method": "Plane-wave PAW DFT in VASP 6.6.1, with the potentials In_d, Ga_d_GW, Zn, O and H, at 450 eV, in a periodic amorphous cell of about 72 metal atoms, made self-consistent at the one k-point (¼, ¼, ¼). Each run begins with a rough one in PBEsol, which in a charged cell gives a BRMIX warning, as it starts from neutral atoms. Every run is a single point at a structure that r²SCAN relaxed in our DFT code, in a cell that a learned potential had quenched. A defect's structure is a minimum from a search about one site. It needn't be the lowest there, nor its charge the stable one. The cell has one defect for about 100 O, and a uniform background cancels any charge. Its O are matched to the perfect film's by the least movement, which also names any vacant site, and a distance from the defect is from the nearest of that site and its H. The O K edge is the absorption of X-rays by one O's 1s electron, in the dipole approximation, as the mean of three polarisations. The cell is made self-consistent, without spin, with a whole 1s electron or half of one taken from that O and from the cell, in the meta-GGA r²SCAN or LAK. With that density held, the empty levels are found at four special k-points. A line's energy is its level, plus the cost in total energy of the whole hole in the same functional, plus one constant for each method, which puts crystalline ZnO's highest peak at 537.6 eV, the median of seven published spectra, which span 1.1 eV. Lines are Gaussians, 1 eV wide at half height, and there are no vibrations or excitations of a second electron. Everything is for 528 to 548 eV. The edge is where the cross-section first reaches 0.25 Mb, the mean energy is weighted by it, and a peak is a maximum that stands out by 3% of the highest. An initial-state shift is the depth of r²SCAN's 1s level with no hole, less the mean in the perfect cell. For that, the levels of the half of the atoms that lie furthest from the defect are aligned with the perfect cell's. The O is the hydroxyl's, or at a vacancy the one within 4 Å whose level the vacancy changes most, up or down. It's compared with the O at the same site of the perfect film. A film's spectrum would be the mean over all its O. The initial-state shifts aren't corrected for the charged defect's periodic images or background. In, Ga and Zn count as bonded to O within 2.65, 2.35 and 2.5 Å, and to H within 2.45, 2.2 and 2.25, and H to O within 1.3.", "film's_making": "The film is modelled by 7 cubic, periodic and stoichiometric cells of 156 atoms, with no surface and no hydrogen of their own. A learned potential cooled each from a melt, at 10 K/ps from 1,900 to 700 K, at no pressure. 1 more of this film's cells was dropped for beginning to crystallise. r²SCAN relaxed the cells to zero pressure, though a cube keeps a shear stress of about 1 GPa, and aged them: it put a vacancy (neutral, and +2) or a proton at each O, or a hydride beside each metal atom, relaxed, undid that and relaxed again, and kept any form that was over 0.04 eV lower with no O–O or metal–metal bond. A wider search can still find lower ones. A sputtered or ALD film isn't made so, and its structure may differ.", "known_errors": "At three sites in r²SCAN with a whole hole, a 3×3×3 mesh in place of the four k-points changed the cross-section by 1% on average, and moved the edge and peaks by at most 0.1 eV, though a faint peak can come or go. No larger cell was tried, and no second code has repeated a spectrum.", "lab_check": "Six measured peaks of crystalline β-Ga₂O₃, In₂O₃ and Mg(OH)₂ were compared with our nearest ones. On the scale that we had fixed beforehand, from the highest peaks of ZnO and MgO, r²SCAN's with a whole hole were 1.0 eV off on average, or 30% of the peaks' spacing, which misses our bar of 15%. That matched different peaks of MgO, so after seeing the spectra we set the scale here on ZnO alone. On it the miss is 0.5 eV (15%) with a whole hole in either functional, which is no fresh test. Half a hole does as well on the oxides, but gives no separate first peak in the hydroxide. The heights weren't checked, and we found no measured spectrum of a film like these or of a defect.", "series": "O K edges: oxygen vacancies in amorphous In–Zn oxide (In:Zn = 1:2)", "cell": {"name": "cell 1, site 154", "atoms_with_no_defect": "In24 Zn48 O84", "side_Å": 12.46, "film's_density_g/cm³": 6.17}, "charge": "+2", "metals_about_the_vacant_site_in_the_perfect_film": "In3Zn2", "atoms_within_4_Å_of_the_defect_or_described_below,_by_their_numbers_in_this_cell,_xyz_in_Å": "the vacant site: 0.00 0.00 0.00; O 142: -1.85 -0.19 1.02; Zn 35: -0.43 0.75 -2.01; O 83: -0.43 -1.32 -1.86; In 8: 1.74 1.44 0.67; In 23: -0.26 -0.76 2.26; Zn 48: -2.07 -1.00 -0.72; O 127: 1.31 1.51 -1.39; In 2: 1.58 -1.67 -1.26; O 91: 2.72 -0.28 -0.14; O 147: 1.34 -1.86 1.54; O 94: 0.99 0.93 2.64; O 140: -1.29 2.41 -1.26; O 131: 0.42 3.19 0.91; Zn 58: -1.71 2.82 0.68; O 152: -2.87 0.17 -2.27; Zn 68: 3.28 0.74 -1.80; In 11: 0.56 3.58 -1.26; Zn 40: 0.55 -3.63 1.13; Zn 69: -0.10 2.58 2.89; O 130: 1.03 -3.67 -0.73; O 79: 2.29 -0.84 -3.10", "O": "atom 83", "is": "the most changed O within 4 Å", "neighbours_(and_how_many_O_each_metal_has)": "Zn at 2.02 Å (4 O), Zn at 2.06 Å (4 O), Zn at 2.08 Å (4 O), In at 2.13 Å (5 O)", "from_the_defect_Å": 2.32, "in_the_perfect_film": "Zn at 1.90 Å (4 O), Zn at 2.01 Å (5 O), In at 2.10 Å (5 O)", "moved_from_there_Å": 0.37, "initial-state_shift_in_r²SCAN_eV": 0.58, "of_which_the_change_from_the_perfect_film_eV": 0.97, "absorption_in_the_perfect_film": {"cross-section_in_Mb_at_every_0.5_eV_from_528_eV": {"r²SCAN, whole hole": "0.00 0.00 0.00 0.00 0.02 0.06 0.15 0.29 0.47 0.71 0.99 1.02 0.90 0.78 0.67 0.56 0.51 0.52 0.55 0.60 0.59 0.58 0.56 0.56 0.60 0.57 0.48 0.40 0.38 0.42 0.45 0.48 0.55 0.55 0.54 0.52 0.47 0.43 0.40 0.39 0.40", "r²SCAN, half a hole": "0.00 0.00 0.01 0.02 0.06 0.13 0.23 0.35 0.50 0.74 0.94 0.98 0.99 0.98 0.85 0.71 0.62 0.60 0.65 0.70 0.70 0.67 0.65 0.72 0.77 0.69 0.55 0.47 0.46 0.48 0.51 0.59 0.61 0.63 0.63 0.60 0.56 0.50 0.48 0.49 0.46", "LAK, whole hole": "0.00 0.00 0.00 0.01 0.03 0.07 0.17 0.32 0.51 0.78 1.02 0.98 0.84 0.72 0.63 0.53 0.48 0.50 0.53 0.56 0.57 0.55 0.53 0.53 0.58 0.55 0.46 0.39 0.38 0.42 0.45 0.48 0.53 0.54 0.53 0.50 0.46 0.42 0.40 0.39 0.39"}, "peaks_in_eV_(and_Mb)": {"r²SCAN, whole hole": "533.3 (1.04), 537.7 (0.60), 540.1 (0.60), 544.2 (0.56)", "r²SCAN, half a hole": "534.2 (0.99), 537.7 (0.70), 539.9 (0.77), 544.7 (0.64)", "LAK, whole hole": "533.1 (1.03), 537.7 (0.57), 540.1 (0.58), 544.2 (0.54)"}, "edge_eV": {"r²SCAN, whole hole": 531.37, "r²SCAN, half a hole": 531.08, "LAK, whole hole": 531.29}, "mean_energy_eV": {"r²SCAN, whole hole": 538.78, "r²SCAN, half a hole": 538.85, "LAK, whole hole": 538.72}}, "absorption_with_the_defect": {"cross-section_in_Mb_at_every_0.5_eV_from_528_eV": {"r²SCAN, whole hole": "0.00 0.00 0.00 0.00 0.00 0.02 0.07 0.18 0.39 0.65 0.94 1.22 1.26 1.06 0.81 0.73 0.66 0.57 0.56 0.58 0.58 0.59 0.54 0.50 0.45 0.41 0.39 0.38 0.38 0.38 0.37 0.41 0.49 0.55 0.54 0.47 0.44 0.40 0.38 0.41 0.43", "r²SCAN, half a hole": "0.00 0.00 0.00 0.00 0.02 0.06 0.14 0.27 0.41 0.58 0.84 1.16 1.33 1.26 1.13 1.00 0.82 0.69 0.66 0.71 0.78 0.76 0.68 0.62 0.56 0.51 0.47 0.46 0.46 0.43 0.44 0.51 0.59 0.64 0.60 0.55 0.49 0.44 0.46 0.48 0.48", "LAK, whole hole": "0.00 0.00 0.00 0.00 0.01 0.03 0.08 0.21 0.44 0.71 1.01 1.24 1.21 0.99 0.75 0.67 0.60 0.54 0.54 0.56 0.56 0.56 0.52 0.48 0.43 0.39 0.38 0.37 0.37 0.38 0.37 0.41 0.48 0.54 0.53 0.47 0.43 0.40 0.38 0.41 0.42"}, "peaks_in_eV_(and_Mb)": {"r²SCAN, whole hole": "533.8 (1.28), 544.7 (0.56)", "r²SCAN, half a hole": "534.0 (1.33), 538.1 (0.79), 544.5 (0.64)", "LAK, whole hole": "533.7 (1.26), 544.7 (0.54)"}, "edge_eV": {"r²SCAN, whole hole": 531.69, "r²SCAN, half a hole": 531.43, "LAK, whole hole": 531.61}, "mean_energy_eV": {"r²SCAN, whole hole": 538.51, "r²SCAN, half a hole": 538.61, "LAK, whole hole": 538.46}}, "change_from_the_perfect_film_eV": {"edge": {"r²SCAN, whole hole": 0.33, "r²SCAN, half a hole": 0.35, "LAK, whole hole": 0.32}, "mean energy": {"r²SCAN, whole hole": -0.26, "r²SCAN, half a hole": -0.24, "LAK, whole hole": -0.26}}, "run_times": ["r²SCAN ground state, with core levels and field gradients, in VASP, 2 runs (155 to 156 atoms): 474 to 585 s each on 16 vCPUs (AMD EPYC).", "r²SCAN single point with a core hole, and its absorption at that density, in VASP, 2 runs (155 to 156 atoms): 1,196 to 1,293 s each on 16 vCPUs (Intel Xeon).", "r²SCAN single point with half a core hole, and its absorption at that density, in VASP, 2 runs (155 to 156 atoms): 1,231 to 1,818 s each on 16 vCPUs (AMD EPYC).", "LAK single point with a core hole, and its absorption at that density, in VASP, 2 runs (155 to 156 atoms): 2,472 to 2,639 s each on 16 vCPUs (AMD EPYC).", "LAK ground state, with core levels and field gradients, in VASP, 2 runs (155 to 156 atoms): 594 to 831 s each on 16 vCPUs (AMD EPYC)."]}